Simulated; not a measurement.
{"formula": "MgGa12Al7", "space_group": "R-3", "property": "optical response and colour of a metal", "method": {"name": "r²SCAN", "program": "dft", "known_error": "In our tests on 21 metals, its reflectance near 633 nm missed the measured one by 4 percentage points in the median, but by 19 to 28 in copper, TiN and AuAl₂, and in an earlier test by 38 in VN."}, "notes": ["The spectrum is that of independent particles, without local fields or spin–orbit coupling. The free electrons' damping isn't calculated, but taken as 0.1 eV. The transitions between bands are smeared by 0.1 eV, and their lifetimes, which would smooth peaks and dips, are left out.", "A reflectance is a flat surface's at normal incidence, and the colour is that of its mirror reflection in daylight. They and ε are means over polarisations. The film is free-standing and has that mean ε, and the sunlight is AM1.5G. The sphere is far smaller than the wavelength, and a value for a range is a mean over photon energy.", "The lowest plasmon is taken as the first energy at which ε₁ rises through zero with an ε₂ under 2, or under 5 if that zero is sharp. The strongest peak of energy loss can lie far higher. Over 8 eV ε₁ often grazes zero, so the plasmon can be many eV wide, and another zero could have counted. Its energy hasn't been tested against measurement."], "caution": "The crystal's structure or ground state is in some doubt; see the notes after the results.", "values": {"unscreened_plasma_energy_of_free_electrons_eV": 6.29, "least_unscreened_plasma_energy_over_polarisations_eV": 6.19, "polarisation_of_plasmon_and_onset": "none, as they are those of the mean ε", "lowest_plasmon_eV": 14.15, "interband_onset_eV": null, "reflectance_percent": {"450 nm": 88, "550 nm": 88, "633 nm": 88, "650 nm": 88}, "permittivity_at_633_nm": {"ε1": -50, "ε2": 27}, "interband_ε2": {"0.5 eV": 298, "0.75 eV": 197, "1 eV": 126, "1.25 eV": 80, "1.5 eV": 52, "2 eV": 25, "3 eV": 8.0, "5 eV": 1.8}, "plasmonic_quality_−ε1/ε2_at_633_nm": 1.8, "colour_CIELAB": {"L*": 95, "a*": 0, "b*": 0, "C*": 0}, "sunlight_absorbed_by_an_opaque_piece_percent": 12, "daylight_through_a_10_nm_film_percent": 9, "width_of_hyperbolic_range_eV": 0.0, "absorption_of_a_small_sphere_in_water_um2_per_um3": {"400 to 700 nm": 3.5, "700 to 1350 nm": 0.94}, "mean_interband_ε2_from_800_to_2500_nm": 139}, "structure": {"cell": {"a": 11.559, "c": 9.378}, "sites": [["Mg", "3a", 0, 0, 0], ["Ga", "18f", 0.0452, 0.2542, 0.4256], ["Ga", "18f", 0.0568, 0.5493, 0.6588], ["Al", "3b", 0, 0, 0.5], ["Al", "18f", 0.0075, 0.1461, 0.7477]], "relaxed_in": "r²SCAN", "starting_structure": "a calculated one from the Alexandria database"}, "ground_state": {"method": "r²SCAN", "program": "dft", "energy_above_hull_meV_per_atom": 123, "magnetic_order": "none"}, "notes_on_the_results": {"notes": ["The free electrons' plasma energy is 6.29 eV (6.3 across c and 6.2 along c). With the transitions between bands, the lowest plasmon lies at 14.15 eV, where the mean ε₁ rises through zero and ε₂, with the free electrons' part, is 0.07.", "The mean ε₂ of the transitions between bands is already over 1 at 0.3 eV, the lowest energy that is looked at, so no onset is given. A clear window, in which it stays under 1 just above the plasmon, is looked for only where the plasmon lies under 5 eV.", "At 633 nm, depending on the polarisation, it reflects 89% across c and 86% along c, a contrast of 3 points.", "The absorption of a small sphere of it in water has no strong, clear peak between 0.5 and 5 eV, but rises to 38 μm² per μm³ by 5 eV. The sphere's plasmon needs ε₁ near −3.5 and a small ε₂.", "The remaining notes are on the crystal's structure and ground state.", "Started from a learned potential's guess instead, DFT relaxes the crystal into another form, with space group R-3 and 18.31 Å³ per atom, which is 4 meV per atom lower."]}, "run_times": {"this_property": ["r²SCAN single point with independent-particle optics (20 atoms, 176 k-points, 203 bands, k·p interpolation between the k-points): 1.9 min on 16 vCPUs (Intel Xeon)."]}}